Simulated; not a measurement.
{"formula": "Ta4ZnSi", "space_group": "P4/mcc", "property": "electric field gradients and quadrupole couplings", "method": {"name": "r²SCAN", "program": "dft", "known_error": "In our tests on 74 crystals, 83 quadrupole couplings of various elements lay typically 10% from the measured ones, and within 25% four times in five, though small ones can be far off."}, "notes": ["The gradients are for atoms at rest. Vzz is the tensor's principal value of largest size. A coupling is the size of eQVzz/h, for the isotope's tabulated quadrupole moment Q (Stone, IAEA, INDC(NDS)-0833, 2021).", "Spin–orbit coupling is left out, which can move the gradients at and beside Ta. In our tests it moved some heavy elements' by next to nothing, and Bi's in Bi₂Se₃ by over half."], "caution": "Some of these results are doubtful; see the notes after them.", "structure": {"cell": {"a": 6.215, "c": 5.041}, "sites": [["Ta", "8m", 0.1625, 0.3449, 0], ["Zn", "2a", 0, 0, 0.25], ["Si", "2c", 0.5, 0.5, 0.25]], "relaxed_in": "r²SCAN", "starting_structure": "a calculated one from the Alexandria database"}, "values": {"sites": {"Ta": {"Vzz_1e21_V_per_m2": -9.57, "asymmetry": 0.59, "isotope": "181Ta", "quadrupole_coupling_size_MHz": 734, "highest_NQR_line_MHz": 151}, "Zn": {"Vzz_1e21_V_per_m2": 2.65, "asymmetry": 0.0, "Vzz_axis": "along c (towards a neighbouring Zn)", "isotope": "67Zn", "quadrupole_coupling_size_MHz": 7.83, "highest_NQR_line_MHz": 2.35}, "Si": {"Vzz_1e21_V_per_m2": 4.17, "asymmetry": 0.0}}}, "ground_state": {"method": "r²SCAN", "program": "dft", "energy_above_hull_meV_per_atom": 30, "magnetic_order": "none"}, "notes_on_the_results": {"notes": ["At Ta and Si, a coarser mesh of k-points may change the gradient by up to a quarter, or by 0.04 × 10²¹ V/m² where it is small.", "The remaining notes are on the crystal's structure and ground state.", "Another structure of this formula, one built by analogy with a form of Ta₄NiSi, in space group I422, lies 18 meV per atom below the crystal."]}, "run_times": {"this_property": ["r²SCAN single point with electric field gradients (12 atoms, 900 k-points): 9 s on 16 vCPUs (AMD EPYC).", "r²SCAN single point with electric field gradients (12 atoms, 432 k-points): 19 s on 4 vCPUs (AMD EPYC).", "Together these used 3.7 vCPU-minutes."]}}